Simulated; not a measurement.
{"formula": "Mg6ZrO8", "space_group": "Fm-3m", "property": "point defect", "of": {"defect": "Mg vacancy"}, "method": {"name": "HSE06 supercell at one k-point, with the atoms held where r²SCAN left them after a search in PBEsol, and corrected for its size", "program": "VASP 6.6.1, with our DFT code for the band gap and the permittivities, and pydefect 0.10.1 for the correction", "known_error": "This sort of defect wasn't checked systematically, but donors' levels deeper than 0.1 eV were 0.3 eV from measured ones on average, and anion vacancies' 0.5 eV; it binds localised holes less deeply than our study in r²SCAN, by up to 2 eV in the widest gaps."}, "notes": ["At a charge of 0 or above, the vacancy's holes can bond the anions around it in many ways. So further starting structures brought those anions together, or moved one towards the empty site. The most promising new structures, if any, were also relaxed in r²SCAN, and count where it finds them clearly lower. A still lower one isn't ruled out.", "Only the nearest neighbours are listed, so longer bonds may be left out.", "The remaining notes are on the crystal's structure and ground state.", "The gap in r²SCAN is typically 20 to 30% too narrow, by our tests."], "caution": "Some of these results are doubtful; see the notes after them.", "structure": {"cell": {"a": 8.577}, "sites": [["Mg", "24d", 0, 0.25, 0.25], ["Zr", "4a", 0, 0, 0], ["O", "8c", 0.25, 0.25, 0.25], ["O", "24e", 0.2404, 0, 0]], "relaxed_in": "r²SCAN", "starting_structure": "a guess, made by putting other elements into a structure that a learned potential had relaxed, and scaling its cell"}, "values": {"host_band_gap_eV": 6.21, "stable_charges": [2, 1, -1, -2], "transition_levels": [{"charges": "+2/+1", "above_valence_band_eV": 0.44, "below_conduction_band_eV": 5.77}, {"charges": "+1/-1", "above_valence_band_eV": 0.78, "below_conduction_band_eV": 5.43}, {"charges": "-1/-2", "above_valence_band_eV": 0.97, "below_conduction_band_eV": 5.25}]}, "ground_state": {"method": "r²SCAN", "program": "our DFT code", "energy_above_hull_meV_per_atom": 139, "magnetic_order": "none"}, "notes_on_the_results": {"notes": ["The perfect crystal gains by a distortion that a defect or a carrier set off in another calculation, so it is probably unstable at 0 K, and these numbers are for the undistorted form.", "Charges from +2 to −2 were calculated, in a supercell of 90 atoms whose images lie 10.5 Å apart. There, at one mean-value k-point, away from Γ, VASP relaxed 29 defect structures with PBEsol, and then, with r²SCAN, the best at each charge that the defect held. A relaxation stops, often at its first step in the second functional, once it is predicted to gain under 4 meV more in the first or 8 meV in the second, and that gain is counted. One that runs out of steps may have up to 50 meV left. The size correction (after Kumagai and Oba) uses a static permittivity of 12.2.", "VASP then ran HSE06 on five of the defect's structures and on the perfect cell, with the atoms held. Those are the states that were stable in r²SCAN or might become so, and the hybrid hasn't tested any other charge. The valence-band top is the perfect cell's highest level, moved by r²SCAN's step from its k-point to the true top, and the gap of 6.2 eV is HSE06's by our DFT code.", "A hybrid can put a charge's structures and spins in another order than r²SCAN does, and tends to favour bonds between anions. So any other one that r²SCAN had relaxed was to be repeated too, if by r²SCAN's differences of energy it would come within 0.2 eV of being stable in HSE06, or within 0.8 eV where it has more such bonds than r²SCAN's choice. That added one run, at a charge of +2. For the charge of +2, a state with one more such bond and no unpaired electron lies 0.25 eV below the first one that HSE06 ran, and takes its place. r²SCAN had put it 0.15 eV above its own choice.", "As the Fermi level rises through the gap, the defect's charge goes from +2 to +1, then −1, then −2. (+2/+1) lies 0.44 eV above the valence-band top and 5.77 eV below the conduction-band bottom. (+1/−1) lies 0.78 eV above the valence-band top and 5.43 eV below the conduction-band bottom. It takes more than one electron at once (negative U), and there the charge 0 lies 0.30 eV higher. (−1/−2) lies 0.97 eV above the valence-band top and 5.25 eV below the conduction-band bottom.", "At a charge of −2, its 6 nearest O (at first 2.15 Å away) move about 0.2 Å outwards. At a charge of −1, with one unpaired electron and 63% of the atoms' spin on one O, its 6 nearest O (at first 2.15 Å away) move about 0.2 Å outwards. At a charge of +1, with one unpaired electron and 96% of the atoms' spin on two O, one O atom nearby moves 1.2 Å, and then has 1 O at 1.34 Å, while one other O atom moves 0.6 Å towards the site. At a charge of +2, one O atom nearby moves 1.8 Å, into the empty site, and then has 2 O at 1.45 to 1.53 Å.", "At a charge of +2, HSE06 leaves a force of 1.3 eV/Å, net of any in the perfect cell, on an atom, so that state might gain up to some tenths of an eV by relaxing. With self-interaction taken out, the study in r²SCAN traps a hole 1.62 eV from the valence-band top, at a charge of −1. Methods can differ by half an eV or more on such a carrier, even on one structure.", "In the study in r²SCAN, the last hole at a charge of +2 is bound hardly more deeply, if at all, than one that traps itself in the perfect crystal, which gains 0.58 eV with its self-interaction avoided. So it may belong or pass to the host, and that charge may not be stable. HSE06 often makes so wide a gap too narrow, by a few tenths of an eV or, in the widest, by over 2 eV, so levels may lie further from one edge or both than is given, and one just inside the true gap may be missed."]}, "run_times": {"this_property": ["Our DFT code, r²SCAN single point (15 atoms, 4×4×4 k-mesh): 4 s on 4 vCPUs (AMD EPYC).", "Our DFT code, HSE06 single point with band energies (15 atoms, 3×3×3 k-mesh, bands at 1 k-point): 13 s on 16 vCPUs (AMD EPYC).", "Our DFT code, r²SCAN single point with band energies (15 atoms, 5×5×5 k-mesh, bands at 4 k-points): 6 s on 4 vCPUs (AMD EPYC).", "Our DFT code, r²SCAN DFPT Γ-point phonons, permittivity and Born charges with their ground state (15 atoms, 4×4×4 k-mesh, further k-points of its own for the field's response): 17 s on 16 vCPUs (AMD EPYC).", "pydefect, finite-size charge corrections, 37 runs: 2 to 4 s each on 4 vCPUs, summing to 85 s.", "Its runs, timed or not, include those on the perfect crystal, and the semilocal search for the defect's structures."]}}